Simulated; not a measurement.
{"formula": "BaMgIn2Ga2", "space_group": "P-3m1", "property": "relaxed structure and formation energy", "method": {"name": "r²SCAN", "program": "dft", "known_error": "On alloys and other crystals with few anions or none in our tests, it missed measured formation enthalpies by 0.05 eV per atom and volumes by 1.5% on average. Its competing phases and elements may have used any of our builds. Put on one zero, their energies agreed within 0.13 meV per atom in nine of ten, but about one magnetic run in fifty ended in another state."}, "notes": ["A learned potential took the relaxation's first steps, and DFT finished it. No distortion of lower symmetry was looked for, except any that an order of spins or orbitals brings, so the crystal may be unstable against one.", "The hull is built from a list of measured and predicted phases of these elements, in the same method. Most of those were relaxed by a learned potential and then loosely by DFT, which in a few left the potential's cell as it was.", "The states at the Fermi level are averaged over about 0.1 eV.", "Our list of phases has no other structure of this formula, so none was compared."], "caution": "Some of these results are doubtful; see the notes after them.", "structure": {"cell": {"a": 4.843, "c": 7.726}, "sites": [["Ba", "1a", 0, 0, 0], ["Mg", "1b", 0, 0, 0.5], ["In", "2d", "1/3", "2/3", 0.3118], ["Ga", "2d", "1/3", "2/3", 0.6971]], "relaxed_in": "r²SCAN", "before_relaxation": {"source": "a calculated one from the Alexandria database", "space_group": "P-3m1", "cell": {"a": 4.859, "c": 7.769}, "sites": [["Ba", "1a", 0, 0, 0], ["Mg", "1b", 0, 0, 0.5], ["In", "2d", "1/3", "2/3", 0.3148], ["Ga", "2d", "1/3", "2/3", 0.7199]]}}, "values": {"formation_energy_eV_per_atom": -0.354, "energy_above_hull_meV_per_atom": 96, "cohesive_energy_eV_per_atom": 2.72, "band_gap_eV": 0.0, "states_at_fermi_level_per_eV_per_atom": 0.5, "unenhanced_sommerfeld_coefficient_mJ_per_K2_per_mol_of_atoms": 1.18, "density_g_per_cm3": 5.62, "volume_Å3_per_atom": 26.15, "magnetic_order": "none", "dimensions_of_bonding": 3, "is_polar": false, "nearest_neighbours_Å": {"In–Ga": 2.8, "Mg–In": 3.15, "Ba–Ga": 3.65}, "neighbours": {"Ba": "6 Ga at 3.65 Å, 6 In at 3.69 Å and 2 Mg at 3.86 Å", "Mg": "6 In at 3.15 Å, 6 Ga at 3.18 Å and 2 Ba at 3.86 Å", "In": "4 Ga (3 at 2.80 and 1 at 2.98 Å), 3 Mg at 3.15 Å and 3 Ba at 3.69 Å", "Ga": "4 In (3 at 2.80 and 1 at 2.98 Å), 3 Mg at 3.18 Å and 3 Ba at 3.65 Å"}, "lowest_mixture_of_other_formulas": [{"formula": "BaMgIn3", "space_group": "I-4m2", "share_of_atoms": 0.417, "formation_energy_eV_per_atom": -0.5, "structure_is_from": "the Materials Project"}, {"formula": "BaGa4", "space_group": "I4/mmm", "share_of_atoms": 0.312, "formation_energy_eV_per_atom": -0.509, "structure_is_from": "the Materials Project"}, {"formula": "MgGa", "space_group": "Cmcm", "share_of_atoms": 0.167, "formation_energy_eV_per_atom": -0.173, "structure_is_by_analogy": true}, {"formula": "BaIn4", "space_group": "I4/mmm", "share_of_atoms": 0.104, "formation_energy_eV_per_atom": -0.513, "structure_is_from": "the Materials Project"}], "energy_above_that_mixture_meV_per_atom": 96}, "notes_on_the_results": {"notes": ["In a separate calculation of its elastic constants at 0 K, a strain lowered the structure's energy, so it came out mechanically unstable. These values are for it undistorted.", "The formation energy is relative to bcc Ba, hcp Mg, tetragonal In and α-Ga.", "No moments survive from a start with parallel spins."]}, "run_times": {"relaxation_and_ground_state": ["The learned potential PET-MAD, first guess at the structure, which DFT may not use (6 atoms): 11 s on 4 vCPUs (AMD EPYC).", "r²SCAN single point, 4 runs (6 atoms): from 8 s (75 k-points, spin-polarised) to 15 s (700 k-points) on 4 vCPUs (AMD EPYC), summing to 40 s.", "r²SCAN relaxation (6 atoms, 288 k-points, 5 steps): 17 s on 4 vCPUs (AMD EPYC).", "r²SCAN relaxation (6 atoms, 700 k-points, 4 steps): 10 s on 16 vCPUs (AMD EPYC).", "r²SCAN single point with band energies (6 atoms, 320 k-points, bands at 190 k-points): 21 s on 4 vCPUs (AMD EPYC).", "Together these used 8.6 vCPU-minutes."]}}